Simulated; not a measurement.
{"formula": "MnCr2VO6", "space_group": "P1", "property": "orbital make-up of the electronic states", "method": {"name": "r²SCAN+U (U = 1.7 eV on Mn, 1 eV on Cr and 1 eV on V), with Löwdin's projections of the states", "program": "our DFT code", "known_error": "In our tests on eleven compounds of Cr to Ni, VASP's U, which acts on other orbitals than our DFT code's, gave the d states 1 to 9 points more of the valence edge, in one made the lowest empty state another band's, and moved the d states' centre up by up to 0.4 eV and the anion's p down by up to 0.6 in the five where those were compared, while another choice of orbitals often changes a share by 10 to 60% of itself."}, "notes": ["Our DFT code projects the states on free atoms' orbitals, made orthogonal by Löwdin's method, and our own script averages over energy, so counts and shares are approximate.", "A shell's centre is the mean energy of the middle 80% of its filled states, over all its element's atoms, and its marks are the means around their 10% and 90% points. Its count includes its share of the bonds, so a formally empty shell has one too.", "What a shell has below the lowest energy that is counted, as in the 2s bands of N, O and F, is left out, so its count can be short.", "Energies are from the valence-band top, and states are counted down to −12 eV. A shell may have gaps between its marks, so its centre is a mean and needn't be a level. Weight in a distant band can pull a mark far out, and the centre too.", "The U lowers the filled states of the shell that it acts on and raises the empty ones, so these figures depend on its size.", "The shares of the highest filled and the lowest empty state are means over any states that are degenerate with them. Those within 0.3 eV can differ, since a flatter band nearby can outweigh that state.", "The rest of the states lies in shells that aren't named, such as most elements' outer s, or in no orbital, as between the atoms. Most metals' empty p shells aren't projected on, so their neighbours' counts and shares take in part of that weight.", "The remaining notes are on the crystal's structure and ground state.", "In our tests on oxides, the gap in r²SCAN with a U missed measured ones by 0.5 eV on average, and was about as often too wide as too narrow.", "r²SCAN+U can choose the wrong magnetic order, or give one to a crystal that really has none."], "caution": "The crystal's structure or ground state is in some doubt; see the notes after the results.", "structure": {"cell": {"a": 5.017, "b": 5.059, "c": 5.446, "alpha": 62.02, "beta": 62.16, "gamma": 60.02}, "sites": [["Mn", "1a", 0, 0, 0], ["Cr", "1a", 0.2889, 0.2879, 0.1253], ["Cr", "1a", 0.7877, 0.7964, 0.6196], ["V", "1a", 0.4956, 0.4832, 0.5288], ["O", "1a", 0.0875, 0.4162, 0.8232], ["O", "1a", 0.1943, 0.8843, 0.3428], ["O", "1a", 0.409, 0.67, 0.8301], ["O", "1a", 0.5571, 0.2015, 0.3492], ["O", "1a", 0.6678, 0.0831, 0.8301], ["O", "1a", 0.8714, 0.5618, 0.3522]], "relaxed_in": "r²SCAN+U (U = 1.7 eV on Mn, 1 eV on Cr and 1 eV on V)", "starting_structure": "a calculated one from the Alexandria database"}, "values": {"filled_shells": {"Mn 3d": {"electrons_per_atom": 5.1, "centre_eV": -3.02, "lower_mark_eV": -5.8, "upper_mark_eV": -0.8}, "Cr 3d": {"electrons_per_atom": 4.1, "centre_eV": -3.18, "lower_mark_eV": -6.3, "upper_mark_eV": -1.1}, "V 3d": {"electrons_per_atom": 2.9, "centre_eV": -3.81, "lower_mark_eV": -6.6, "upper_mark_eV": -0.5}, "O 2p": {"electrons_per_atom": 5.0, "centre_eV": -4.56, "lower_mark_eV": -6.6, "upper_mark_eV": -2.1}}, "shares_within_0.3_eV_of_the_valence_band_top_percent": {"O 2p": 34, "V 3d": 34, "Mn 3d": 26, "Cr 3d": 4, "the rest": 3}, "shares_within_0.3_eV_of_the_conduction_band_bottom_percent": {"V 3d": 73, "O 2p": 16, "Cr 3d": 6, "Mn 3d": 2, "the rest": 3}, "shares_of_the_highest_filled_state_percent": {"O 2p": 39, "V 3d": 30, "Mn 3d": 26, "Cr 3d": 2, "the rest": 3}, "shares_of_the_lowest_empty_state_percent": {"V 3d": 73, "O 2p": 13, "Cr 3d": 7, "Mn 3d": 3, "the rest": 4}}, "ground_state": {"method": "r²SCAN+U", "program": "our DFT code", "energy_above_hull_meV_per_atom": 55, "magnetic_order": "ferrimagnetic"}, "notes_on_the_results": {"notes": ["The remaining notes are on the crystal's structure and ground state.", "The electrons with a U may settle in several states, and this is the lowest that a search found in this cell."]}, "run_times": {"this_property": ["Our DFT code, r²SCAN+U single point with density of states (10 atoms, 7×7×7 k-mesh, 2,028-point k-mesh for the density of states, spin-polarised): 2.3 min on 16 vCPUs (AMD EPYC)."]}}